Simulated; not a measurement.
{"formula": "FeAlW2O8", "space_group": "P-1", "property": "band gap and magnetic moments under pressure", "method": {"name": "r²SCAN+U (U = 2.5 eV on Fe and 3 eV on W), from cells of slightly less and more volume with the shape and atoms relaxed, at 0 K", "program": "dft", "known_error": "In our tests of r²SCAN on nine mostly stiff crystals without moments, the gap's dE/d ln V was on average 1.0 eV from the measured one and its dE/dP 7 meV per GPa, though a soft crystal's error per GPa can be many times that, and those tests say nothing of a magnet's slopes."}, "notes": ["The slopes leave out spin–orbit coupling, which can change them.", "The remaining notes are on the crystal's structure and ground state.", "The gap in r²SCAN+U may be too narrow, but a U on Mo or W can also open a gap in a crystal that is really a metal.", "The magnetic orders were compared without spin–orbit coupling, which is strong on W, and can change which is lowest.", "r²SCAN+U can choose the wrong magnetic order, or give one to a crystal that really has none.", "With a U, an order of the d orbitals can distort a crystal far more than it really does."], "caution": "Some of these results are doubtful; see the notes after them.", "values": {"gap_slope_with_pressure_meV_per_GPa": null, "gap_slope_with_log_volume_eV": null, "least_direct_gap_slope_with_log_volume_eV": -0.84, "log_moment_slope_with_log_volume": 0.21, "hydrostatic_bulk_modulus_GPa": 223}, "structure": {"cell": {"a": 5.024, "b": 5.481, "c": 9.075, "alpha": 89.91, "beta": 89.42, "gamma": 88.92}, "sites": [["Fe", "2i", 0.2389, 0.3471, 0.249], ["Al", "2i", 0.2458, 0.3412, 0.7486], ["W", "2i", 0.2553, 0.8311, 0.4993], ["W", "2i", 0.2577, 0.8322, 0.0006], ["O", "2i", 0.0719, 0.6328, 0.1409], ["O", "2i", 0.088, 0.1213, 0.1088], ["O", "2i", 0.0944, 0.1162, 0.6129], ["O", "2i", 0.0965, 0.6059, 0.636], ["O", "2i", 0.3978, 0.6137, 0.8667], ["O", "2i", 0.4163, 0.1227, 0.8806], ["O", "2i", 0.4225, 0.1235, 0.3857], ["O", "2i", 0.4272, 0.6376, 0.3613]], "relaxed_in": "r²SCAN+U (U = 2.5 eV on Fe and 3 eV on W)", "starting_structure": "a calculated one from the Materials Project"}, "ground_state": {"method": "r²SCAN+U", "program": "dft", "energy_above_hull_meV_per_atom": 74, "band_gap_eV": 1.25, "band_gap_with_spin_orbit_eV": 1.23, "magnetic_order": "antiferromagnetic"}, "notes_on_the_results": {"notes": ["With 2% less and more volume (steps of 0.02 in ln V), and the shape and atoms relaxed, in the same magnetic order, the pressure changes by +4.66 and −4.25 GPa, which is a bulk modulus of 223 GPa. Each 1% of volume changes a by 0.30%, b by 0.35% and c by 0.36%, and the angles too.", "The r²SCAN+U gap changes by +10 meV when squeezed and by −19 meV when stretched. Those make no single slope, as the bottom of the conduction bands moves to another k-point when squeezed. The squeezed side alone gives a dE/d ln V of −0.49 eV and the stretched side −0.94, and neither counts as a result.", "The least direct gap changes by +15 meV when squeezed and by −19 meV when stretched, so its dE/d ln V is −0.84 eV and its dE/dP is 3.8 meV per GPa.", "The integral of the spin density's size, which is 0.54 μB per atom, changes by −0.42% when squeezed and by +0.40% when stretched, so d ln m/d ln V is 0.21.", "A slope of under 1 eV in the volume is within the method's error, so even its sign is unsure.", "The remaining notes are on the crystal's structure and ground state.", "The crystal's relaxation began in space group P2/c with 24 atoms in the primitive cell, and didn't keep that symmetry.", "A U works against bonds between atoms of Mo or W, and favours moments in their place. In this crystal, atoms of Mo or W have moments, and their polyhedra share edges or faces. Not all such neighbours really bond. But if these do, their moments, their couplings and the gap may be false, and a form with shorter bonds may be more stable. An oxide may also seem much more stable than it is: of 36 with such moments, the U lowered the energy above the hull in 28, and by over 100 meV per atom in 11."]}, "run_times": {"this_property": ["r²SCAN+U relaxation in a fixed cell, 9 runs (48 atoms, 96 k-points, spin-polarised): from 2.0 min (4 steps) to 5.8 min (8 steps) on 16 vCPUs (AMD EPYC), summing to 34 min.", "r²SCAN+U single point with band energies, 3 runs (48 atoms, 96 k-points, spin-polarised): from 74 s (bands at 53 k-points) to 1.7 min (bands at 52 k-points) on 16 vCPUs (AMD EPYC), summing to 4.5 min.", "Together these used 10 vCPU-hours."]}}